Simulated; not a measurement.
{"material": "amorphous Bi₆₅Ta₂₂W₁₃ oxide", "nominal_atomic_percent": {"Bi": 22.3, "O": 65.69, "Ta": 7.55, "W": 4.46}, "how_its_cells_were_made": "The learned potential PET-MAD-S 1.6 cooled 6 melts of about 100 atoms (starting temperature 3500 to 4500 K) at 76 to 99 K/ps, with its pressure corrected to DFT's, to 45% of their starting temperature, and then to 300 K in a few ps. VASP, in r²SCAN+rVV10 without spin, then relaxed each glass's atoms and volume at 0 K. Springs kept the hot anions from pairing. So fast a quench leaves more disorder than a real glass has, and the composition may really crystallise or unmix.", "cells": 6, "density": {"method": "The volume that VASP's r²SCAN+rVV10 gave after the learned potential's quench.", "known_error": "It was 4% from the measured density (root mean square) in 45 oxide glasses and dense films.", "g_per_cm3": 8.28}, "thermal_conductivity": {"method": "Calculated by the harmonic theory of Allen and Feldman, in r²SCAN+rVV10 without spin, by our plane-wave PAW DFT code. That relaxed each cell's atoms again at its volume, to 0.003 eV/Å, and found its force constants by perturbation theory, at 500 eV and Γ. They were interpolated to 4×4×4 wavevectors, with the long-ranged forces of the Born charges. A mode's diffusivity sums its couplings to the others by the heat flux, and we gave that sum's delta function a Gaussian's standard deviation of 0.84 to 0.92 meV, which is four spacings of the lower half of the modes. The modes have Bose–Einstein statistics, and the structure is frozen at every temperature. Anharmonicity, the long free paths of sound waves, any electrons' heat and a film's interfaces are left out.", "known_error": "It usually reads low, and it failed its check on films. For about 55 bulk oxide glasses at room temperature, it gave a median 0.8 of the measured value, and 0.65 to 1.1 for eight in ten. About a quarter of those were measured as diffusivities, which we multiplied by our own heat capacities. For 19 oxide and nitride films the median was 0.8 too, but that range was 0.5 to 1.6, and it predicted the changes between one laboratory's films no better than assuming none. In–Zn and In–Ga–Zn oxides read 0.45 to 0.75, and no oxide of Hf or Zr could be checked. Other temperatures are nearly unchecked, and the cold values can be much lower still, as Si₃N₄'s was at 100 K.", "numerical_tests": "In tests on three to fourteen oxide cells each, other k-points, a higher cutoff or HSE06 moved the value at 300 K by under 2%. Twice the atoms moved Al₂O₃'s by 2%, and SiO₂'s by −1 ± 8%. VASP's force constants, with our own sum, agreed within 3% in two cells.", "cautions": ["Some of these results are doubtful; see the notes after them."], "at_300_k_w_per_m_k": 0.512, "its_standard_error_over_the_cells": 0.009, "by_cell_at_300_k_w_per_m_k": {"1": 0.538, "2": 0.498, "3": 0.503, "4": 0.534, "5": 0.515, "6": 0.482}, "thermal_diffusivity_at_300_k_mm2_per_s": 0.246, "by_temperature_w_per_m_k": {"100 K": 0.282, "150 K": 0.37, "200 K": 0.434, "250 K": 0.479, "300 K": 0.512, "400 K": 0.552, "500 K": 0.575, "600 K": 0.589}, "notes_on_the_results": {"cautions": ["In cells 1, 4 and 6, some interpolated modes away from Γ are imaginary, and are left out."]}}, "minimum_thermal_conductivity": {"method": "Cahill and Pohl's formula, for comparison, with the speeds of sound from Voigt's averages of VASP's r²SCAN+rVV10 elastic constants. For those a learned potential proposed how the ions follow a strain.", "known_error": "For about 75 oxides and nitrides, the value at 300 K was a median 1.0 times the measured one, and 0.7 to 1.6 for eight in ten. Such cells' Young's moduli average about a fifth under the measured ones, so the speeds are probably a tenth low.", "longitudinal_and_transverse_speeds_km_per_s": [2.94, 1.55], "at_300_k_w_per_m_k": 0.52, "at_high_temperature_w_per_m_k": 0.53}, "thermodynamics": {"method": "Our harmonic sums over the same r²SCAN+rVV10 modes of our DFT code, at constant volume.", "known_error": "They weren't checked against measurements. They leave out anharmonicity, expansion, the glass transition and the configurational entropy.", "heat_capacity_j_per_g_k": {"100 K": 0.132, "150 K": 0.176, "200 K": 0.209, "250 K": 0.233, "300 K": 0.251, "400 K": 0.274, "500 K": 0.287, "600 K": 0.295}, "vibrational_entropy_at_300_k_j_per_k_and_mole_of_atoms": 26.0, "zero_point_energy_mev_per_atom": 59.0}, "vibrations": {"method": "Our sums over the same harmonic r²SCAN+rVV10 modes and Allen–Feldman diffusivities of our DFT code, with the cells pooled. A participation ratio is 1 where all atoms share a mode's energy equally.", "known_error": "They weren't checked against measurements. In four cells of various glasses, VASP's wavenumbers agreed within about 5 cm⁻¹ (root mean square). So small a cell describes the lowest band poorly, and overstates a localised mode's participation ratio.", "columns": ["per cent of the modes", "their mean diffusivity in mm²/s", "per cent of the conductivity at 300 K", "their mean participation ratio at Γ", "per cent of the infrared intensity at Γ, by the Born charges of every cell"], "by_wavenumber_per_cm": {"0 to 50": [6.6, 0.403, 13.5, 0.23, 0.7], "50 to 100": [14.1, 0.252, 17.9, 0.25, 2.6], "100 to 150": [11.1, 0.205, 11.3, 0.31, 4.8], "150 to 200": [8.7, 0.193, 8.0, 0.33, 5.0], "200 to 250": [7.0, 0.249, 8.1, 0.31, 7.5], "250 to 300": [7.0, 0.261, 8.1, 0.31, 9.6], "300 to 350": [7.0, 0.268, 7.9, 0.3, 9.7], "350 to 400": [6.6, 0.256, 6.7, 0.26, 6.7], "400 to 450": [5.5, 0.227, 4.5, 0.21, 6.2], "450 to 500": [4.3, 0.21, 3.1, 0.18, 6.8], "500 to 550": [4.0, 0.206, 2.6, 0.16, 6.1], "550 to 600": [3.7, 0.231, 2.4, 0.17, 8.4], "600 to 650": [3.2, 0.242, 2.0, 0.16, 6.7], "650 to 700": [2.7, 0.267, 1.6, 0.15, 5.5], "700 to 750": [1.8, 0.31, 1.1, 0.13, 5.4], "750 to 800": [2.1, 0.17, 0.6, 0.1, 3.5], "800 to 850": [2.1, 0.137, 0.5, 0.08, 3.3], "850 to 900": [1.3, 0.045, 0.1, 0.06, 1.0], "900 to 950": [0.9, 0.011, 0.0, 0.03, 0.7], "950 to 1000": [0.3, 0.01, 0.0, 0.03, 0.1]}}, "dielectric_response": {"method": "Perturbation theory in r²SCAN+rVV10 by our DFT code, on a shifted 2×2×2 mesh, with the ions' part from the harmonic modes at Γ. One soft mode can dominate that part in a cell, so these are medians over every cell.", "known_error": "These weren't themselves checked against measurements. In 356 oxide cells both constants were a median 2% above those of a method in VASP, whose static constant erred by about 25% against measured oxides. That one was 1.6 to 1.8 times too high for five of nine films with much La or Zr, and only 0.4 to 0.6 of the four highest measured constants, those of Nb₂O₅, SrTa₂O₆, LaLuO₃ and a bismuth borate.", "electronic_dielectric_constant": 4.85, "static_dielectric_constant": 31.1, "mean_born_charges_e": {"Bi": 4.24, "O": -2.48, "Ta": 5.94, "W": 5.42}}, "run_times": ["r²SCAN+rVV10 relaxation, perturbation theory with a field and Allen–Feldman sums in our DFT code, 6 runs (99 to 102 atoms): 800 to 899 s each on 16 vCPUs (AMD EPYC)."]}